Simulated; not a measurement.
{"formula": "MgCd3Te4", "space_group": "P-43m", "property": "point defect", "of": {"defect": "Cd on Te's site"}, "method": {"name": "DD-RSH-CAM supercell at one k-point, with the atoms held where r²SCAN+rVV10 left them after a search in PBEsol, and corrected for its size", "program": "VASP 6.6.1, with our DFT code for the band gap and the permittivities, and pydefect 0.10.1 for the correction", "known_error": "This sort of defect wasn't checked systematically, but donors' levels deeper than 0.1 eV were 0.4 eV from measured ones on average, and anion vacancies' 0.2 eV."}, "notes": ["Charges from +2 to −4 were calculated, in a supercell of 48 atoms whose images lie 11.3 Å apart. There, at one mean-value k-point, away from Γ, VASP relaxed 19 defect structures with PBEsol, and then, with r²SCAN+rVV10, the best at each charge that the defect held. A relaxation stops, often at its first step in the second functional, once it is predicted to gain under 4 meV more in the first or 8 meV in the second, and that gain is counted. One that runs out of steps may have up to 50 meV left. The size correction (after Kumagai and Oba) uses a static permittivity of 9.5.", "Only the nearest neighbours are listed, so longer bonds may be left out.", "The remaining notes are on the crystal's structure and ground state.", "The gap in r²SCAN+rVV10 is typically 20 to 30% too narrow, by our tests.", "With spin–orbit coupling a gap in r²SCAN+rVV10 is usually too narrow, so it needn't be nearer the real one than the gap without."], "structure": {"cell": {"a": 6.496}, "sites": [["Mg", "1a", 0, 0, 0], ["Cd", "3c", 0, 0.5, 0.5], ["Te", "4e", 0.2472, 0.2472, 0.2472]], "relaxed_in": "r²SCAN+rVV10", "starting_structure": "an ordered model of a disordered alloy, made by putting other elements into a structure from the Materials Project or the Crystallography Open Database and relaxing it with the learned potential PET-OMat"}, "values": {"host_band_gap_eV": 2.46, "stable_charges": [2, 0, -1], "further_charges_may_be_stable": true, "transition_levels": [{"charges": "+2/0", "above_valence_band_eV": 1.41, "below_conduction_band_eV": 1.05}, {"charges": "0/-1", "above_valence_band_eV": 2.29, "below_conduction_band_eV": 0.18}]}, "ground_state": {"method": "r²SCAN+rVV10", "program": "our DFT code", "energy_above_hull_meV_per_atom": 2, "magnetic_order": "none"}, "repeats": [{"of": "the study of a defect in DD-RSH-CAM", "report": ["Our DFT code repeated one DD-RSH-CAM run for each charge that counts, on the structure that was picked from VASP's runs, with its own PAW files. Counting from the valence-band top, it has (+2/0) at 1.38 eV (1.41 eV); (0/−1) at 2.32 eV (2.29 eV). VASP's values are in brackets. The gap, the step from the supercell's k-point to the true valence-band top and the permittivity weren't repeated. Our DFT code's orbitals weren't examined, so VASP's runs decide which states count."], "run_times": {"this_calculation": ["Our DFT code, DD-RSH-CAM single point, 6 runs (48 atoms, 1 k-point): from 6.8 min to 17 min (spin-polarised, charged cell) on 16 vCPUs, summing to 60 min.", "pydefect, finite-size charge corrections, 4 runs: 2 to 3 s each on 4 vCPUs (AMD EPYC), summing to 10 s.", "Our DFT code, r²SCAN+rVV10 single point with band energies (8 atoms, 5×5×5 k-mesh, bands at 26 k-points): 10 s on 4 vCPUs (AMD EPYC).", "Together these used 16 vCPU-hours."]}}], "notes_on_the_results": {"notes": ["VASP then ran DD-RSH-CAM on five of the defect's structures and on the perfect cell, with the atoms held. Those are the states that were stable in r²SCAN or might become so, and the hybrid hasn't tested any other charge. The valence-band top is the perfect cell's highest level, moved by r²SCAN's step from its k-point to the true top, and the gap of 2.5 eV is DD-RSH-CAM's by our DFT code. These values leave out spin–orbit coupling, which narrows the ground state's gap by 0.26 eV. DD-RSH-CAM's share of exact exchange falls from 100% at short range to 15% at long range, which is the inverse of the crystal's electronic permittivity, and is half way between at 0.4 Å.", "As the Fermi level rises through the gap, the defect's charge goes from +2 to 0, then −1. (+2/0) lies 1.41 eV above the valence-band top and 1.05 eV below the conduction-band bottom. It takes more than one electron at once, but there the charge +1 lies 0.02 eV higher, so near that a negative U isn't shown. (0/−1) lies 2.29 eV above the valence-band top and 0.18 eV below the conduction-band bottom.", "Counting from the valence-band top, the study from r²SCAN+rVV10's energies, in HSE06's gap of 2.0 eV, has (+2/0) at 0.97 eV; (0/−1) at 1.93 eV. That puts (+2/0) 1.03 eV and (0/−1) 0.07 eV below HSE06's conduction-band bottom.", "At a charge of −1, with one unpaired electron and 71% of the atoms' spin on three Cd and two Te, it has 3 Cd at 2.71 to 2.76 Å and 1 Mg at 2.96 Å, where Te had 1 Mg at 2.78 Å and 3 Cd at 2.82 Å, and lies 0.4 Å off the site, and one Cd atom has moved 1.2 Å off its site. At a charge of 0, it has 3 Cd at 2.69 to 2.82 Å and 1 Mg at 2.96 Å, where Te had 1 Mg at 2.78 Å and 3 Cd at 2.82 Å, and 2 Cd atoms have moved 0.8 to 1.0 Å off their sites. At a charge of +2, it has 2 Cd at 3.04 Å, 1 Mg at 3.17 Å and 3 Te at 3.60 to 3.64 Å, where Te had 1 Mg at 2.78 Å and 3 Cd at 2.82 Å, and lies 1.3 Å off the site."]}, "run_times": {"this_property": ["Our DFT code, r²SCAN DFPT permittivity and Born charges with their ground state (8 atoms, 54 k-points, 54-point k-mesh for the density and further k-points of its own for the field's response): 72 s on 4 vCPUs (AMD EPYC).", "Our DFT code, RPA@r²SCAN dielectric matrix at one q-point with its ground state (8 atoms, 4 k-points, 1,144 empty bands, 150 eV screening cutoff): 18 s on 16 vCPUs (AMD EPYC).", "Our DFT code, DD-RSH-CAM single point (8 atoms, 32 k-points): 18 s on 16 vCPUs (AMD EPYC).", "Our DFT code, DD-RSH-CAM's screened stand-in single point with band energies (8 atoms, 32 k-points, bands at 1 k-point): 26 s on 16 vCPUs (AMD EPYC).", "Our DFT code, r²SCAN single point, 2 runs (8 atoms): 6 s (32 k-points) and 10 s (128 k-points) on 4 vCPUs (AMD EPYC).", "Our DFT code, r²SCAN single point with band energies, 3 runs (8 atoms): from 8 s (32 k-points, bands at 8 k-points) to 9 s (32 k-points, bands at 19 k-points) on 4 vCPUs (AMD EPYC), summing to 25 s.", "Our DFT code, HSE06 single point with band energies (8 atoms, 32 k-points, bands at 1 k-point): 18 s on 16 vCPUs (AMD EPYC).", "Our DFT code, r²SCAN DFPT Γ-point phonons, permittivity and Born charges with their ground state (8 atoms, 54 k-points, 54-point k-mesh for the density and further k-points of its own for the field's response): 40 s on 16 vCPUs (AMD EPYC).", "pydefect, finite-size charge corrections, 29 runs: 1 to 3 s each on 4 vCPUs, summing to 55 s.", "Its runs, timed or not, include those on the perfect crystal, and the semilocal search for the defect's structures."]}}